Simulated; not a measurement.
{"formula": "ScCoZn2", "space_group": "Cmcm", "property": "orbital make-up of the electronic states", "method": {"name": "r²SCAN, with Löwdin's projections of the states", "program": "our DFT code", "known_error": "In our tests on 61 crystals, our DFT code and VASP agreed within 0.05 eV on a centre and 1 point on a share nine times in ten, but another choice of orbitals often changes a share by 10 to 60% of itself, and typically moves a centre by 0.1 eV, or by 0.3 for an early metal's d and 0.7 for a metal's p."}, "notes": ["Our DFT code projects the states on free atoms' orbitals, made orthogonal by Löwdin's method, and our own script averages over energy, so counts and shares are approximate.", "A shell's centre is the mean energy of the middle 80% of its filled states, over all its element's atoms, and its marks are the means around their 10% and 90% points. Its count includes its share of the bonds, so a formally empty shell has one too.", "In our tests against measurement (in arXiv:1505.05245 and arXiv:2007.11150), r²SCAN put the d states of Zn and Cd 1.6 to 3.2 eV too high.", "Energies are from the Fermi level, and states are counted down to −12 eV, or −17 for Sc 3d and Zn 3d. A shell may have gaps between its marks, so its centre is a mean and needn't be a level. Weight in a distant band can pull a mark far out, and the centre too.", "Densities of states are of both spins, and are converged to about 5%, except beside narrow peaks and in dips. Those at the Fermi level are averaged over about 0.1 eV, so beside a steep edge they take in its tail.", "The rest of the states lies in shells that aren't named, such as most elements' outer s, or in no orbital, as between the atoms. Most metals' empty p shells aren't projected on, so their neighbours' counts and shares take in part of that weight.", "The d shell of Sc is wide enough to take in part of the neighbours' states, so its weight in the filled states and at the Fermi level can be too high.", "The remaining notes are on the crystal's structure and ground state.", "r²SCAN puts the magnetic metals Cr, Fe and Co too low in energy beside many of their compounds, so one that has been made can seem unstable, most of all where that element is among its competing phases.", "r²SCAN can give a metal moments that are too large, or that the real one lacks, and can choose the wrong order."], "structure": {"cell": {"a": 3.517, "b": 9.056, "c": 7.66}, "sites": [["Sc", "4c", 0, 0.0629, 0.25], ["Co", "4c", 0, 0.7787, 0.25], ["Zn", "8f", 0, 0.3544, 0.0426]], "relaxed_in": "r²SCAN", "starting_structure": "a calculated one from the Alexandria database"}, "values": {"filled_shells": {"Sc 3d": {"electrons_per_atom": 2.2, "centre_eV": -1.99, "lower_mark_eV": -5.3, "upper_mark_eV": -0.4}, "Co 3d": {"electrons_per_atom": 8.1, "centre_eV": -1.92, "lower_mark_eV": -3.3, "upper_mark_eV": -0.8}, "Zn 3d": {"electrons_per_atom": 10.0, "centre_eV": -7.34, "lower_mark_eV": -7.7, "upper_mark_eV": -6.9}}, "states_at_the_fermi_level_per_eV_per_atom": 0.46, "mean_states_per_eV_per_atom_in_ranges_from_the_fermi_level": {"−1.5 to 0 eV": 0.86, "−0.3 to 0 eV": 0.47, "0 to 0.3 eV": 0.47, "0 to 1.5 eV": 0.57}, "shares_at_the_fermi_level_percent": {"Co 3d": 32, "Sc 3d": 30, "Zn 3d": 1, "the rest": 37}, "states_at_the_fermi_level_per_eV_per_atom_of_its_element": {"Sc 3d": 0.55, "Co 3d": 0.59, "Zn 3d": 0.012}}, "ground_state": {"method": "r²SCAN", "program": "our DFT code", "energy_above_hull_meV_per_atom": 98, "magnetic_order": "antiferromagnetic"}, "notes_on_the_results": {"notes": ["Within 1.5 eV of the Fermi level the density of states, per eV and atom and averaged over about 0.1 eV, is highest (1.47) at −1.20 eV. It stays above half of that from −1.58 to −0.83 eV, which reaches beyond those 1.5 eV. Within 1.5 eV of the Fermi level it is lowest (0.39) at the upper end of that range."]}, "run_times": {"this_property": ["Our DFT code, r²SCAN single point with density of states (16 atoms, 200 k-points, 1,368-point k-mesh for the density of states, spin-polarised): 2.4 min on 16 vCPUs (AMD EPYC)."]}}